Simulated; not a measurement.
{"formula": "Cu2.25Ag0.75PSe4", "space_group": "Pmn2_1", "property": "random alloy", "of": {"alloy": "(Cu1-xAgx)3PSe4", "x": 0.25}, "method": {"name": "r²SCAN on a special quasirandom cell of 96 atoms, at 0 K and without the entropy of mixing; the gap is HSE06's without spin–orbit coupling, self-consistent on one k-point, plus what a dense mesh adds in the end members, and with degenerate band edges averaged", "program": "The DFT code, and icet 4.0 for the arrangement", "known_error": "In our tests on 80 compounds of Cu or Ag, HSE06 missed the measured gap by 0.35 eV on average, and was usually too narrow."}, "notes": ["A point with no name holds a band edge of an end member, and in the alloy may lie on a valley's slope.", "The gap with spin–orbit coupling is HSE06's, less the 0.02 eV that the coupling takes from the end members' gaps in r²SCAN, in proportion.", "The distances are means over each shared site's 4 nearest atoms.", "Ag is spread evenly over 2 kinds of site, though real atoms may prefer one.", "The formation energy is relative to fcc Ag, fcc Cu, black P (measured enthalpies usually start from red P or else from white P, which lies higher) and trigonal Se.", "Coordinates of k are in the reciprocal axes of the conventional cell."], "values": {"band_gap_eV": 1.1, "band_gap_with_spin_orbit_eV": 1.08, "gap_type": "direct", "valence_top_at": "Γ", "conduction_bottom_at": "Γ", "gaps_to_the_conduction_edge_at_other_points_eV": {"near k = (0, 0, 0.37)": 1.27}, "bowing_at_this_x_eV": null, "end_members_gaps_in_this_structure_eV": {"Cu3PSe4": 1.07}, "mixing_energy_meV_per_atom": 13.4, "interaction_parameter_eV_per_shared_site": 0.191, "formation_energy_eV_per_atom": -0.182, "density_g_per_cm3": 5.53, "volume_Å3_per_atom": 21.44, "volume_above_vegards_law_percent": 0.4, "mean_nearest_neighbour_distances_Å": {"Cu–Se": 2.42, "Ag–Se": 2.61}}, "structure": {"cell": {"a": 7.796, "b": 6.778, "c": 6.49}, "sites": [[{"Cu": 0.75, "Ag": 0.25}, "2a", 0, 0.1518, 0], [{"Cu": 0.75, "Ag": 0.25}, "4b", 0.2437, 0.3189, 0.4796], ["P", "2a", 0, 0.8245, 0.4927], ["Se", "2a", 0, 0.1342, 0.6186], ["Se", "2a", 0, 0.8169, 0.1442], ["Se", "4b", 0.2379, 0.6629, 0.6061]], "relaxed_in": "r²SCAN", "starting_structure": "one between the relaxed Cu3PSe4 and Ag3PSe4, both begun in the structure of Cu3PSe4, which is a measured one from the Crystallography Open Database"}, "ground_state": {"method": "r²SCAN", "program": "dft", "energy_above_hull_meV_per_atom": 15}, "notes_on_the_results": {"notes": ["The bowing has no value, since the end members' structures differ too much. Taken as they stand, the gaps would give 0.45 eV.", "That figure is of the gap at Γ, which is 1.07 eV in Cu3PSe4 and 1.54 in Ag3PSe4.", "In the form that it relaxes to, Ag3PSe4 has a gap of 1.41 eV.", "Ag3PSe4 keeps this space group, but differs much from Cu3PSe4 in its atoms' places or its cell's shape, and the mixing energy and Vegard's law are taken from that form.", "The structure is the supercell's average, in Cu3PSe4's symmetry, and the atoms lie up to 0.35 Å from its sites. A learned potential took the relaxation's first steps, and DFT finished it."]}, "run_times": {"this_property": ["r²SCAN single point, 5 runs (16 atoms): from 9 s (36 k-points, light settings) to 77 s (120 k-points) on 4 vCPUs (AMD EPYC), summing to 3.2 min.", "r²SCAN relaxation (16 atoms, 72 k-points, 5 steps): 11 s on 16 vCPUs (AMD EPYC).", "r²SCAN single point with band energies (16 atoms, 72 k-points, bands at 95 k-points): 16 s on 16 vCPUs (AMD EPYC).", "r²SCAN single point with band energies (16 atoms, 72 k-points, bands at 4 k-points): 16 s on 4 vCPUs (AMD EPYC).", "The learned potential PET-MAD, first guess at the structure, which DFT may not use (16 atoms): 76 s on 4 vCPUs (AMD EPYC).", "r²SCAN single point, 7 runs (16 atoms): from 31 s (48 k-points) to 47 s (128 k-points) on 4 vCPUs (AMD EPYC), summing to 4.6 min.", "r²SCAN relaxation, 3 runs: from 19 s (16 atoms, 54 k-points, 6 steps) to 3.8 min (96 atoms, 2×2×2 k-mesh, 7 steps) on 16 vCPUs (AMD EPYC), summing to 4.5 min.", "r²SCAN single point with band energies, 2 runs: 30 s (16 atoms, 72 k-points, bands at 94 k-points) and 49 s (96 atoms, 1 k-point, bands at 3 k-points) on 16 vCPUs (AMD EPYC).", "r²SCAN single point with band energies, 3 runs (16 atoms): from 13 s (6 k-points, bands at 3 k-points) to 36 s (72 k-points, bands at 11 k-points) on 4 vCPUs (AMD EPYC), summing to 63 s.", "The learned potential PET-MAD, relaxations of the shaken end members, with the choice of their supercell (96 atoms): 75 s on 4 vCPUs (AMD EPYC).", "HSE06 single point with band energies, 4 runs (16 atoms, bands at 3 k-points): from 35 s (6 k-points) to 57 s (54 k-points) on 16 vCPUs (AMD EPYC), summing to 3.2 min.", "icet and the learned potential PET-MAD, search for a special quasirandom structure, and its relaxation to start DFT from (96 atoms): 90 s on 4 vCPUs (AMD EPYC).", "r²SCAN+SOC single point with band energies, 2 runs (16 atoms, 6 k-points, bands at 3 k-points): 42 to 47 s each on 4 vCPUs (AMD EPYC).", "HSE06 single point with unfolded bands (96 atoms, 1 k-point, bands at 3 k-points): 38 min on 32 vCPUs (AMD EPYC).", "Together these used 24 vCPU-hours.", "Its runs, timed or not, include those on its pure end members."]}}